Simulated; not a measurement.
{"formula": "VMn2Pd9", "space_group": "P4/mmm", "property": "orbital make-up of the electronic states", "method": {"name": "r²SCAN, with Löwdin's projections of the states", "program": "our DFT code", "known_error": "In our tests on 61 crystals, our DFT code and VASP agreed within 0.05 eV on a centre and 1 point on a share nine times in ten, but another choice of orbitals often changes a share by 10 to 60% of itself, and typically moves a centre by 0.1 eV, or by 0.3 for an early metal's d and 0.7 for a metal's p."}, "notes": ["Our DFT code projects the states on free atoms' orbitals, made orthogonal by Löwdin's method, and our own script averages over energy, so counts and shares are approximate.", "A shell's centre is the mean energy of the middle 80% of its filled states, over all its element's atoms, and its marks are the means around their 10% and 90% points. Its count includes its share of the bonds, so a formally empty shell has one too.", "Energies are from the Fermi level, and states are counted down to −12 eV, or −17 for V 3d. A shell may have gaps between its marks, so its centre is a mean and needn't be a level. Weight in a distant band can pull a mark far out, and the centre too.", "Densities of states are of both spins, and are converged to about 5%, except beside narrow peaks and in dips. Those at the Fermi level are averaged over about 0.1 eV, so beside a steep edge they take in its tail.", "The rest of the states lies in shells that aren't named, such as most elements' outer s, or in no orbital, as between the atoms. Most metals' empty p shells aren't projected on, so their neighbours' counts and shares take in part of that weight.", "The remaining notes are on the crystal's structure and ground state.", "r²SCAN can give a metal moments that are too large, or that the real one lacks, and can choose the wrong order."], "structure": {"cell": {"a": 3.887, "c": 11.704}, "sites": [["V", "1a", 0, 0, 0], ["Mn", "2g", 0, 0, 0.3359], ["Pd", "1c", 0.5, 0.5, 0], ["Pd", "2e", 0, 0.5, 0.5], ["Pd", "2h", 0.5, 0.5, 0.3308], ["Pd", "4i", 0, 0.5, 0.1625]], "relaxed_in": "r²SCAN", "starting_structure": "a calculated one from the Alexandria database"}, "values": {"filled_shells": {"V 3d": {"electrons_per_atom": 3.6, "centre_eV": -2.01, "lower_mark_eV": -4.7, "upper_mark_eV": -0.2}, "Mn 3d": {"electrons_per_atom": 5.4, "centre_eV": -2.96, "lower_mark_eV": -4.7, "upper_mark_eV": -1.1}, "Pd 4d": {"electrons_per_atom": 9.3, "centre_eV": -2.85, "lower_mark_eV": -4.8, "upper_mark_eV": -0.9}}, "states_at_the_fermi_level_per_eV_per_atom": 0.73, "mean_states_per_eV_per_atom_in_ranges_from_the_fermi_level": {"−1.5 to 0 eV": 1.25, "−0.3 to 0 eV": 0.97, "0 to 0.3 eV": 0.6, "0 to 1.5 eV": 0.45}, "shares_at_the_fermi_level_percent": {"Pd 4d": 65, "V 3d": 19, "Mn 3d": 3, "the rest": 13}, "states_at_the_fermi_level_per_eV_per_atom_of_its_element": {"V 3d": 1.66, "Mn 3d": 0.14, "Pd 4d": 0.63}}, "ground_state": {"method": "r²SCAN", "program": "our DFT code", "energy_above_hull_meV_per_atom": 6, "magnetic_order": "ferrimagnetic"}, "notes_on_the_results": {"notes": ["Within 1.5 eV of the Fermi level the density of states, per eV and atom and averaged over about 0.1 eV, is highest (1.98) at the lower end of that range. Within 1.5 eV of the Fermi level it is lowest (0.25) at +1.20 eV."]}, "run_times": {"this_property": ["Our DFT code, r²SCAN single point with density of states (12 atoms, 243 k-points, 1,734-point k-mesh for the density of states, spin-polarised): 45 s on 16 vCPUs (AMD EPYC)."]}}